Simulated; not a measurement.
{"formula": "Ba3SiS5", "space_group": "Pnma", "property": "shifts of the vibrations at Γ with pressure", "method": {"name": "harmonic modes at Γ, from force constants by displacements in r²SCAN+rVV10, in cells with 2% less and more volume, with the shape and atoms relaxed", "program": "The DFT code, with our own scripts for the modes and their slopes", "known_error": "In our tests on 14 insulators without moments, half of 62 measured slopes, all under 10 cm⁻¹ per GPa, were met within 0.4, and nine in ten within 1.1."}, "notes": ["A Grüneisen parameter is −d ln ν/d ln V, and a slope is that times the frequency over the bulk modulus, both at zero pressure and 0 K.", "Under 50 cm⁻¹ neither a Grüneisen parameter nor a slope counts as a value, since a small error in the forces can change them much.", "In our tests, two codes' Grüneisen parameters differed by up to 0.15 for lines above 170 cm⁻¹, and mostly by up to 0.4 for those from 90 to 150, and none under 90 was compared. For a line near 90 cm⁻¹ that pressure softens fast, they were −5.9 and −4.4.", "Polar modes are taken at their transverse frequencies.", "The remaining notes are on the crystal's structure and ground state.", "The gap in r²SCAN+rVV10 is typically 20 to 30% too narrow, by our tests."], "structure": {"cell": {"a": 11.941, "b": 9.478, "c": 8.545}, "sites": [["Ba", "4c", 0.0225, 0.25, 0.1128], ["Ba", "8d", 0.1815, 0.0193, 0.5763], ["Si", "4c", 0.4024, 0.25, 0.8062], ["S", "4c", 0.2266, 0.25, 0.8497], ["S", "4c", 0.2664, 0.25, 0.3178], ["S", "4c", 0.4946, 0.25, 0.0161], ["S", "8d", 0.0554, 0.5644, 0.1851]], "relaxed_in": "r²SCAN+rVV10", "starting_structure": "a measured one from the Crystallography Open Database"}, "values": {"highest_mode_slope_cm-1_per_GPa": 6.9, "highest_mode_gruneisen_parameter": 0.55, "least_gruneisen_parameter_of_modes_from_50_cm-1": 0.37, "modes": [{"frequency_cm-1": 47, "symmetry": "Ag", "allowed_in": "Raman", "gruneisen_parameter": null, "slope_cm-1_per_GPa": null, "kinetic_energy_and_motion": "Ba 92%"}, {"frequency_cm-1": 50, "symmetry": "Au", "allowed_in": "neither Raman nor infrared", "gruneisen_parameter": null, "slope_cm-1_per_GPa": null, "kinetic_energy_and_motion": "Ba 90%"}, {"frequency_cm-1": 54, "symmetry": "B1g", "allowed_in": "Raman", "gruneisen_parameter": 3.1, "slope_cm-1_per_GPa": 3.7, "kinetic_energy_and_motion": "Ba 97%"}, {"frequency_cm-1": 55, "symmetry": "B3g", "allowed_in": "Raman", "gruneisen_parameter": 1.5, "slope_cm-1_per_GPa": 1.8, "kinetic_energy_and_motion": "Ba 73%, S 24%"}, {"frequency_cm-1": 59, "symmetry": "B2g", "allowed_in": "Raman", "gruneisen_parameter": 2.5, "slope_cm-1_per_GPa": 3.3, "kinetic_energy_and_motion": "Ba 90%"}, {"frequency_cm-1": 60, "symmetry": "B3g", "allowed_in": "Raman", "gruneisen_parameter": 1.9, "slope_cm-1_per_GPa": 2.5, "kinetic_energy_and_motion": "Ba 74%, S 25%"}, {"frequency_cm-1": 62, "symmetry": "B3u", "allowed_in": "infrared", "gruneisen_parameter": 2.3, "slope_cm-1_per_GPa": 3.1, "kinetic_energy_and_motion": "Ba 67%, S 27%"}, {"frequency_cm-1": 66, "symmetry": "Ag", "allowed_in": "Raman", "gruneisen_parameter": 1.2, "slope_cm-1_per_GPa": 1.7, "kinetic_energy_and_motion": "Ba 84%"}, {"frequency_cm-1": 66, "symmetry": "B1u", "allowed_in": "infrared", "gruneisen_parameter": 2.4, "slope_cm-1_per_GPa": 3.5, "kinetic_energy_and_motion": "Ba 94%"}, {"frequency_cm-1": 68, "symmetry": "B2u", "allowed_in": "infrared", "gruneisen_parameter": 1.4, "slope_cm-1_per_GPa": 2.1, "kinetic_energy_and_motion": "Ba 82%, S 18%"}, {"frequency_cm-1": 68, "symmetry": "B2g", "allowed_in": "Raman", "gruneisen_parameter": 2.5, "slope_cm-1_per_GPa": 3.8, "kinetic_energy_and_motion": "Ba 79%, S 19%"}, {"frequency_cm-1": 68, "symmetry": "Au", "allowed_in": "neither Raman nor infrared", "gruneisen_parameter": 1.5, "slope_cm-1_per_GPa": 2.3, "kinetic_energy_and_motion": "Ba 86%"}, {"frequency_cm-1": 70, "symmetry": "Au", "allowed_in": "neither Raman nor infrared", "gruneisen_parameter": 1.8, "slope_cm-1_per_GPa": 2.8, "kinetic_energy_and_motion": "Ba 85%"}, {"frequency_cm-1": 72, "symmetry": "B1g", "allowed_in": "Raman", "gruneisen_parameter": 1.5, "slope_cm-1_per_GPa": 2.4, "kinetic_energy_and_motion": "Ba 82%, S 16%"}, {"frequency_cm-1": 72, "symmetry": "B3g", "allowed_in": "Raman", "gruneisen_parameter": 1.9, "slope_cm-1_per_GPa": 3.0, "kinetic_energy_and_motion": "Ba 88%"}, {"frequency_cm-1": 73, "symmetry": "B1u", "allowed_in": "infrared", "gruneisen_parameter": 1.8, "slope_cm-1_per_GPa": 2.9, "kinetic_energy_and_motion": "Ba 82%"}, {"frequency_cm-1": 74, "symmetry": "Ag", "allowed_in": "Raman", "gruneisen_parameter": 2.3, "slope_cm-1_per_GPa": 3.7, "kinetic_energy_and_motion": "Ba 87%"}, {"frequency_cm-1": 77, "symmetry": "B2u", "allowed_in": "infrared", "gruneisen_parameter": 1.7, "slope_cm-1_per_GPa": 3.0, "kinetic_energy_and_motion": "Ba 92%"}, {"frequency_cm-1": 78, "symmetry": "B2u", "allowed_in": "infrared", "gruneisen_parameter": 1.8, "slope_cm-1_per_GPa": 3.1, "kinetic_energy_and_motion": "Ba 89%"}, {"frequency_cm-1": 78, "symmetry": "Ag", "allowed_in": "Raman", "gruneisen_parameter": 0.9, "slope_cm-1_per_GPa": 1.6, "kinetic_energy_and_motion": "Ba 65%, S 28%"}, {"frequency_cm-1": 79, "symmetry": "B3u", "allowed_in": "infrared", "gruneisen_parameter": 1.4, "slope_cm-1_per_GPa": 2.5, "kinetic_energy_and_motion": "Ba 92%"}, {"frequency_cm-1": 80, "symmetry": "Au", "allowed_in": "neither Raman nor infrared", "gruneisen_parameter": 2.0, "slope_cm-1_per_GPa": 3.5, "kinetic_energy_and_motion": "Ba 95%"}, {"frequency_cm-1": 81, "symmetry": "B1g", "allowed_in": "Raman", "gruneisen_parameter": 2.2, "slope_cm-1_per_GPa": 4.0, "kinetic_energy_and_motion": "Ba 98%"}, {"frequency_cm-1": 84, "symmetry": "Ag", "allowed_in": "Raman", "gruneisen_parameter": 1.6, "slope_cm-1_per_GPa": 2.9, "kinetic_energy_and_motion": "Ba 92%"}, {"frequency_cm-1": 84, "symmetry": "B2g", "allowed_in": "Raman", "gruneisen_parameter": 1.8, "slope_cm-1_per_GPa": 3.4, "kinetic_energy_and_motion": "Ba 92%"}, {"frequency_cm-1": 86, "symmetry": "B1u", "allowed_in": "infrared", "gruneisen_parameter": 1.9, "slope_cm-1_per_GPa": 3.6, "kinetic_energy_and_motion": "Ba 96%"}, {"frequency_cm-1": 93, "symmetry": "B1g", "allowed_in": "Raman", "gruneisen_parameter": 1.5, "slope_cm-1_per_GPa": 3.1, "kinetic_energy_and_motion": "Ba 82%"}, {"frequency_cm-1": 97, "symmetry": "B1u", "allowed_in": "infrared", "gruneisen_parameter": 1.7, "slope_cm-1_per_GPa": 3.7, "kinetic_energy_and_motion": "Ba 86%"}, {"frequency_cm-1": 97, "symmetry": "B3u", "allowed_in": "infrared", "gruneisen_parameter": 1.8, "slope_cm-1_per_GPa": 3.9, "kinetic_energy_and_motion": "Ba 84%"}, {"frequency_cm-1": 98, "symmetry": "B3g", "allowed_in": "Raman", "gruneisen_parameter": 1.4, "slope_cm-1_per_GPa": 3.1, "kinetic_energy_and_motion": "Ba 87%"}, {"frequency_cm-1": 99, "symmetry": "B2g", "allowed_in": "Raman", "gruneisen_parameter": 1.4, "slope_cm-1_per_GPa": 3.1, "kinetic_energy_and_motion": "Ba 87%"}, {"frequency_cm-1": 110, "symmetry": "B2g", "allowed_in": "Raman", "gruneisen_parameter": 1.1, "slope_cm-1_per_GPa": 2.6, "kinetic_energy_and_motion": "Ba 83%"}, {"frequency_cm-1": 111, "symmetry": "B3u", "allowed_in": "infrared", "gruneisen_parameter": 2.4, "slope_cm-1_per_GPa": 5.9, "kinetic_energy_and_motion": "S 50%, Ba 40%"}, {"frequency_cm-1": 112, "symmetry": "Au", "allowed_in": "neither Raman nor infrared", "gruneisen_parameter": 1.9, "slope_cm-1_per_GPa": 4.7, "kinetic_energy_and_motion": "S 94%; turns SiS₄ groups"}, {"frequency_cm-1": 114, "symmetry": "B3g", "allowed_in": "Raman", "gruneisen_parameter": 2.4, "slope_cm-1_per_GPa": 6.0, "kinetic_energy_and_motion": "S 82%, Ba 18%"}, {"frequency_cm-1": 118, "symmetry": "Ag", "allowed_in": "Raman", "gruneisen_parameter": 2.7, "slope_cm-1_per_GPa": 6.9, "kinetic_energy_and_motion": "S 52%, Ba 39%"}, {"frequency_cm-1": 119, "symmetry": "B3u", "allowed_in": "infrared", "gruneisen_parameter": 1.6, "slope_cm-1_per_GPa": 4.2, "kinetic_energy_and_motion": "Ba 82%, S 17%"}, {"frequency_cm-1": 119, "symmetry": "B1g", "allowed_in": "Raman", "gruneisen_parameter": 2.3, "slope_cm-1_per_GPa": 6.1, "kinetic_energy_and_motion": "S 86%; turns SiS₄ groups"}, {"frequency_cm-1": 123, "symmetry": "B2u", "allowed_in": "infrared", "gruneisen_parameter": 1.9, "slope_cm-1_per_GPa": 5.3, "kinetic_energy_and_motion": "S 83%, Ba 15%"}, {"frequency_cm-1": 125, "symmetry": "B1u", "allowed_in": "infrared", "gruneisen_parameter": 2.1, "slope_cm-1_per_GPa": 6.0, "kinetic_energy_and_motion": "S 67%, Ba 24%"}, {"frequency_cm-1": 127, "symmetry": "B3g", "allowed_in": "Raman", "gruneisen_parameter": 2.2, "slope_cm-1_per_GPa": 6.2, "kinetic_energy_and_motion": "S 75%, Ba 25%; turns SiS₄ groups"}, {"frequency_cm-1": 128, "symmetry": "B3u", "allowed_in": "infrared", "gruneisen_parameter": 2.0, "slope_cm-1_per_GPa": 5.8, "kinetic_energy_and_motion": "S 48%, Ba 46%"}, {"frequency_cm-1": 129, "symmetry": "B2g", "allowed_in": "Raman", "gruneisen_parameter": 2.1, "slope_cm-1_per_GPa": 6.1, "kinetic_energy_and_motion": "S 63%, Ba 27%"}, {"frequency_cm-1": 133, "symmetry": "B2u", "allowed_in": "infrared", "gruneisen_parameter": 2.4, "slope_cm-1_per_GPa": 7.0, "kinetic_energy_and_motion": "S 95%; turns SiS₄ groups"}, {"frequency_cm-1": 134, "symmetry": "Au", "allowed_in": "neither Raman nor infrared", "gruneisen_parameter": 2.2, "slope_cm-1_per_GPa": 6.6, "kinetic_energy_and_motion": "S 86%; turns SiS₄ groups"}, {"frequency_cm-1": 134, "symmetry": "B1g", "allowed_in": "Raman", "gruneisen_parameter": 2.0, "slope_cm-1_per_GPa": 6.0, "kinetic_energy_and_motion": "S 94%; turns SiS₄ groups"}, {"frequency_cm-1": 135, "symmetry": "Ag", "allowed_in": "Raman", "gruneisen_parameter": 2.3, "slope_cm-1_per_GPa": 6.7, "kinetic_energy_and_motion": "S 70%, Ba 23%"}, {"frequency_cm-1": 137, "symmetry": "B1u", "allowed_in": "infrared", "gruneisen_parameter": 2.3, "slope_cm-1_per_GPa": 6.9, "kinetic_energy_and_motion": "S 66%, Ba 23%; shifts SiS₄ groups"}, {"frequency_cm-1": 139, "symmetry": "B3g", "allowed_in": "Raman", "gruneisen_parameter": 1.9, "slope_cm-1_per_GPa": 6.0, "kinetic_energy_and_motion": "S 77%, Ba 22%"}, {"frequency_cm-1": 140, "symmetry": "B2u", "allowed_in": "infrared", "gruneisen_parameter": 2.0, "slope_cm-1_per_GPa": 6.4, "kinetic_energy_and_motion": "S 76%, Ba 22%"}, {"frequency_cm-1": 144, "symmetry": "Ag", "allowed_in": "Raman", "gruneisen_parameter": 1.7, "slope_cm-1_per_GPa": 5.5, "kinetic_energy_and_motion": "S 96%; turns SiS₄ groups"}, {"frequency_cm-1": 144, "symmetry": "B2g", "allowed_in": "Raman", "gruneisen_parameter": 2.3, "slope_cm-1_per_GPa": 7.5, "kinetic_energy_and_motion": "S 69%, Ba 19%; shifts SiS₄ groups"}, {"frequency_cm-1": 145, "symmetry": "B1g", "allowed_in": "Raman", "gruneisen_parameter": 1.7, "slope_cm-1_per_GPa": 5.5, "kinetic_energy_and_motion": "S 84%"}, {"frequency_cm-1": 148, "symmetry": "B3u", "allowed_in": "infrared", "gruneisen_parameter": 1.7, "slope_cm-1_per_GPa": 5.5, "kinetic_energy_and_motion": "S 87%"}, {"frequency_cm-1": 151, "symmetry": "Au", "allowed_in": "neither Raman nor infrared", "gruneisen_parameter": 1.7, "slope_cm-1_per_GPa": 5.8, "kinetic_energy_and_motion": "S 93%"}, {"frequency_cm-1": 154, "symmetry": "Ag", "allowed_in": "Raman", "gruneisen_parameter": 1.8, "slope_cm-1_per_GPa": 6.3, "kinetic_energy_and_motion": "S 88%"}, {"frequency_cm-1": 156, "symmetry": "B3u", "allowed_in": "infrared", "gruneisen_parameter": 1.6, "slope_cm-1_per_GPa": 5.7, "kinetic_energy_and_motion": "S 95%"}, {"frequency_cm-1": 156, "symmetry": "B1u", "allowed_in": "infrared", "gruneisen_parameter": 1.6, "slope_cm-1_per_GPa": 5.6, "kinetic_energy_and_motion": "S 95%"}, {"frequency_cm-1": 159, "symmetry": "B2g", "allowed_in": "Raman", "gruneisen_parameter": 1.8, "slope_cm-1_per_GPa": 6.3, "kinetic_energy_and_motion": "S 84%; turns SiS₄ groups"}, {"frequency_cm-1": 160, "symmetry": "B1u", "allowed_in": "infrared", "gruneisen_parameter": 1.6, "slope_cm-1_per_GPa": 5.8, "kinetic_energy_and_motion": "S 79%; turns SiS₄ groups"}, {"frequency_cm-1": 166, "symmetry": "B3g", "allowed_in": "Raman", "gruneisen_parameter": 1.8, "slope_cm-1_per_GPa": 6.7, "kinetic_energy_and_motion": "S 83%; shifts SiS₄ groups"}, {"frequency_cm-1": 167, "symmetry": "B2u", "allowed_in": "infrared", "gruneisen_parameter": 1.9, "slope_cm-1_per_GPa": 6.8, "kinetic_energy_and_motion": "S 71%, Ba 23%"}, {"frequency_cm-1": 169, "symmetry": "Au", "allowed_in": "neither Raman nor infrared", "gruneisen_parameter": 1.8, "slope_cm-1_per_GPa": 6.7, "kinetic_energy_and_motion": "S 75%, Ba 19%"}, {"frequency_cm-1": 173, "symmetry": "B2g", "allowed_in": "Raman", "gruneisen_parameter": 1.23, "slope_cm-1_per_GPa": 4.7, "kinetic_energy_and_motion": "S 90%"}, {"frequency_cm-1": 177, "symmetry": "B1g", "allowed_in": "Raman", "gruneisen_parameter": 1.34, "slope_cm-1_per_GPa": 5.3, "kinetic_energy_and_motion": "S 84%"}, {"frequency_cm-1": 182, "symmetry": "Ag", "allowed_in": "Raman", "gruneisen_parameter": 1.75, "slope_cm-1_per_GPa": 7.1, "kinetic_energy_and_motion": "S 93%"}, {"frequency_cm-1": 186, "symmetry": "B1u", "allowed_in": "infrared", "gruneisen_parameter": 1.38, "slope_cm-1_per_GPa": 5.7, "kinetic_energy_and_motion": "S 91%"}, {"frequency_cm-1": 190, "symmetry": "B3u", "allowed_in": "infrared", "gruneisen_parameter": 1.57, "slope_cm-1_per_GPa": 6.6, "kinetic_energy_and_motion": "S 96%"}, {"frequency_cm-1": 196, "symmetry": "B2g", "allowed_in": "Raman", "gruneisen_parameter": 1.03, "slope_cm-1_per_GPa": 4.5, "kinetic_energy_and_motion": "S 97%; bends SiS₄ groups"}, {"frequency_cm-1": 198, "symmetry": "B2u", "allowed_in": "infrared", "gruneisen_parameter": 1.08, "slope_cm-1_per_GPa": 4.7, "kinetic_energy_and_motion": "S 99%; bends SiS₄ groups"}, {"frequency_cm-1": 202, "symmetry": "B1g", "allowed_in": "Raman", "gruneisen_parameter": 1.16, "slope_cm-1_per_GPa": 5.2, "kinetic_energy_and_motion": "S 97%; bends SiS₄ groups"}, {"frequency_cm-1": 209, "symmetry": "B3g", "allowed_in": "Raman", "gruneisen_parameter": 1.07, "slope_cm-1_per_GPa": 5.0, "kinetic_energy_and_motion": "S 97%; bends SiS₄ groups"}, {"frequency_cm-1": 210, "symmetry": "B1u", "allowed_in": "infrared", "gruneisen_parameter": 1.12, "slope_cm-1_per_GPa": 5.2, "kinetic_energy_and_motion": "S 97%; bends SiS₄ groups"}, {"frequency_cm-1": 210, "symmetry": "Ag", "allowed_in": "Raman", "gruneisen_parameter": 1.2, "slope_cm-1_per_GPa": 5.6, "kinetic_energy_and_motion": "S 96%; bends SiS₄ groups"}, {"frequency_cm-1": 211, "symmetry": "Au", "allowed_in": "neither Raman nor infrared", "gruneisen_parameter": 1.06, "slope_cm-1_per_GPa": 4.9, "kinetic_energy_and_motion": "S 98%; bends SiS₄ groups"}, {"frequency_cm-1": 214, "symmetry": "B2g", "allowed_in": "Raman", "gruneisen_parameter": 1.21, "slope_cm-1_per_GPa": 5.7, "kinetic_energy_and_motion": "S 93%"}, {"frequency_cm-1": 218, "symmetry": "B3u", "allowed_in": "infrared", "gruneisen_parameter": 0.97, "slope_cm-1_per_GPa": 4.7, "kinetic_energy_and_motion": "S 93%; bends SiS₄ groups"}, {"frequency_cm-1": 250, "symmetry": "B2g", "allowed_in": "Raman", "gruneisen_parameter": 0.45, "slope_cm-1_per_GPa": 2.5, "kinetic_energy_and_motion": "S 84%; bends SiS₄ groups"}, {"frequency_cm-1": 254, "symmetry": "Ag", "allowed_in": "Raman", "gruneisen_parameter": 0.53, "slope_cm-1_per_GPa": 3.0, "kinetic_energy_and_motion": "S 80%, Si 19%; bends SiS₄ groups"}, {"frequency_cm-1": 254, "symmetry": "B3u", "allowed_in": "infrared", "gruneisen_parameter": 0.56, "slope_cm-1_per_GPa": 3.2, "kinetic_energy_and_motion": "S 80%, Si 19%; bends SiS₄ groups"}, {"frequency_cm-1": 256, "symmetry": "B1u", "allowed_in": "infrared", "gruneisen_parameter": 0.48, "slope_cm-1_per_GPa": 2.7, "kinetic_energy_and_motion": "S 88%; bends SiS₄ groups"}, {"frequency_cm-1": 257, "symmetry": "Ag", "allowed_in": "Raman", "gruneisen_parameter": 0.37, "slope_cm-1_per_GPa": 2.1, "kinetic_energy_and_motion": "S 81%, Si 18%; bends SiS₄ groups"}, {"frequency_cm-1": 258, "symmetry": "B2u", "allowed_in": "infrared", "gruneisen_parameter": 0.5, "slope_cm-1_per_GPa": 2.9, "kinetic_energy_and_motion": "S 78%, Si 19%; bends SiS₄ groups"}, {"frequency_cm-1": 260, "symmetry": "B1u", "allowed_in": "infrared", "gruneisen_parameter": 0.46, "slope_cm-1_per_GPa": 2.6, "kinetic_energy_and_motion": "S 80%, Si 19%; bends SiS₄ groups"}, {"frequency_cm-1": 263, "symmetry": "Au", "allowed_in": "neither Raman nor infrared", "gruneisen_parameter": 0.53, "slope_cm-1_per_GPa": 3.1, "kinetic_energy_and_motion": "S 80%, Si 18%; bends SiS₄ groups"}, {"frequency_cm-1": 264, "symmetry": "B2g", "allowed_in": "Raman", "gruneisen_parameter": 0.46, "slope_cm-1_per_GPa": 2.7, "kinetic_energy_and_motion": "S 85%; bends SiS₄ groups"}, {"frequency_cm-1": 265, "symmetry": "B3u", "allowed_in": "infrared", "gruneisen_parameter": 0.44, "slope_cm-1_per_GPa": 2.6, "kinetic_energy_and_motion": "S 83%, Si 16%; bends SiS₄ groups"}, {"frequency_cm-1": 266, "symmetry": "B3g", "allowed_in": "Raman", "gruneisen_parameter": 0.57, "slope_cm-1_per_GPa": 3.4, "kinetic_energy_and_motion": "S 79%, Si 18%; bends SiS₄ groups"}, {"frequency_cm-1": 272, "symmetry": "B1g", "allowed_in": "Raman", "gruneisen_parameter": 0.58, "slope_cm-1_per_GPa": 3.5, "kinetic_energy_and_motion": "S 83%; bends SiS₄ groups"}, {"frequency_cm-1": 418, "symmetry": "B3u", "allowed_in": "infrared", "gruneisen_parameter": 0.56, "slope_cm-1_per_GPa": 5.2, "kinetic_energy_and_motion": "S 98%; stretches Si–S symmetrically"}, {"frequency_cm-1": 421, "symmetry": "B1u", "allowed_in": "infrared", "gruneisen_parameter": 0.56, "slope_cm-1_per_GPa": 5.3, "kinetic_energy_and_motion": "S 99%; stretches Si–S symmetrically"}, {"frequency_cm-1": 421, "symmetry": "Ag", "allowed_in": "Raman", "gruneisen_parameter": 0.58, "slope_cm-1_per_GPa": 5.4, "kinetic_energy_and_motion": "S 97%; stretches Si–S symmetrically"}, {"frequency_cm-1": 423, "symmetry": "B2g", "allowed_in": "Raman", "gruneisen_parameter": 0.59, "slope_cm-1_per_GPa": 5.5, "kinetic_energy_and_motion": "S 98%; stretches Si–S symmetrically"}, {"frequency_cm-1": 517, "symmetry": "B3u", "allowed_in": "infrared", "gruneisen_parameter": 0.51, "slope_cm-1_per_GPa": 5.8, "kinetic_energy_and_motion": "Si 60%, S 40%; stretches Si–S antisymmetrically"}, {"frequency_cm-1": 518, "symmetry": "Ag", "allowed_in": "Raman", "gruneisen_parameter": 0.5, "slope_cm-1_per_GPa": 5.8, "kinetic_energy_and_motion": "Si 59%, S 41%; stretches Si–S antisymmetrically"}, {"frequency_cm-1": 525, "symmetry": "B1u", "allowed_in": "infrared", "gruneisen_parameter": 0.48, "slope_cm-1_per_GPa": 5.6, "kinetic_energy_and_motion": "Si 62%, S 37%; stretches Si–S antisymmetrically"}, {"frequency_cm-1": 538, "symmetry": "B2g", "allowed_in": "Raman", "gruneisen_parameter": 0.54, "slope_cm-1_per_GPa": 6.5, "kinetic_energy_and_motion": "Si 61%, S 39%; stretches Si–S antisymmetrically"}, {"frequency_cm-1": 540, "symmetry": "Ag", "allowed_in": "Raman", "gruneisen_parameter": 0.49, "slope_cm-1_per_GPa": 5.9, "kinetic_energy_and_motion": "Si 61%, S 38%; stretches Si–S antisymmetrically"}, {"frequency_cm-1": 542, "symmetry": "B2g", "allowed_in": "Raman", "gruneisen_parameter": 0.43, "slope_cm-1_per_GPa": 5.2, "kinetic_energy_and_motion": "Si 61%, S 39%; stretches Si–S antisymmetrically"}, {"frequency_cm-1": 548, "symmetry": "B1u", "allowed_in": "infrared", "gruneisen_parameter": 0.52, "slope_cm-1_per_GPa": 6.3, "kinetic_energy_and_motion": "Si 61%, S 39%; stretches Si–S antisymmetrically"}, {"frequency_cm-1": 548, "symmetry": "B3u", "allowed_in": "infrared", "gruneisen_parameter": 0.5, "slope_cm-1_per_GPa": 6.1, "kinetic_energy_and_motion": "Si 61%, S 38%; stretches Si–S antisymmetrically"}, {"frequency_cm-1": 549, "symmetry": "B2u", "allowed_in": "infrared", "gruneisen_parameter": 0.56, "slope_cm-1_per_GPa": 6.8, "kinetic_energy_and_motion": "Si 64%, S 36%; stretches Si–S antisymmetrically"}, {"frequency_cm-1": 550, "symmetry": "Au", "allowed_in": "neither Raman nor infrared", "gruneisen_parameter": 0.56, "slope_cm-1_per_GPa": 6.8, "kinetic_energy_and_motion": "Si 65%, S 35%; stretches Si–S antisymmetrically"}, {"frequency_cm-1": 563, "symmetry": "B1g", "allowed_in": "Raman", "gruneisen_parameter": 0.56, "slope_cm-1_per_GPa": 6.9, "kinetic_energy_and_motion": "Si 63%, S 37%; stretches Si–S antisymmetrically"}, {"frequency_cm-1": 564, "symmetry": "B3g", "allowed_in": "Raman", "gruneisen_parameter": 0.55, "slope_cm-1_per_GPa": 6.9, "kinetic_energy_and_motion": "Si 64%, S 36%; stretches Si–S antisymmetrically"}], "bulk_modulus_GPa": 45, "percent_change_of_axes_for_1_percent_of_volume": {"a": 0.41, "b": 0.2, "c": 0.39}}, "ground_state": {"method": "r²SCAN+rVV10", "program": "dft", "energy_above_hull_meV_per_atom": 0, "magnetic_order": "none"}, "notes_on_the_results": {"notes": ["A separate calculation of its harmonic spectrum, by frozen waves, found no imaginary mode at its own wavevectors."]}, "run_times": {"this_property": ["r²SCAN+rVV10 relaxation in a fixed cell, 6 runs (36 atoms, 54 k-points): from 20 s (1 step) to 54 s (5 steps) on 16 vCPUs (AMD EPYC), summing to 4.2 min.", "r²SCAN+rVV10 finite-difference Γ-point phonons with their ground state, 3 runs (36 atoms, 12 k-points): 3.6 to 3.9 min each on 16 vCPUs (AMD EPYC), summing to 11 min.", "Together these used 4.1 vCPU-hours."]}}